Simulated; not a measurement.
{"formula": "Ba2NiRuO6", "space_group": "R-3m", "property": "Bader charges", "method": {"name": "r²SCAN+U (U = 2.4 eV on Ni), with Bader's analysis of the density", "program": "our DFT code", "known_error": "In our tests on over 100 crystals, our DFT code's and VASP's mean charges of an element differed by 0.01 e in the median, and by about 0.3 e at most, in perchlorates, where our DFT code's match a calculation with all the electrons."}, "notes": ["Sites are numbered by element in the order of the structure's list, and are given only where an element's atoms differ by 0.05 e or more.", "A Bader charge is not an oxidation state: in a salt it's usually smaller, and in an alloy it also counts how the atoms share the space.", "Our own script averages the atoms' charges, and gives any maximum of the density on a bond between two like atoms of a non-metal or metalloid to those atoms.", "Electrons between the atoms, as in an electride, count as an atom's unless the density has a maximum there.", "The remaining notes are on the crystal's structure and ground state.", "r²SCAN+U can choose the wrong magnetic order, or give one to a crystal that really has none."], "caution": "The crystal's structure or ground state is in some doubt; see the notes after the results.", "structure": {"cell": {"a": 5.735, "c": 28.278}, "sites": [["Ba", "6c", 0, 0, 0.1266], ["Ba", "6c", 0, 0, 0.2871], ["Ni", "6c", 0, 0, 0.4083], ["Ru", "3a", 0, 0, 0], ["Ru", "3b", 0, 0, 0.5], ["O", "18h", 0.1542, 0.8458, 0.4588], ["O", "18h", 0.1589, 0.8411, 0.0389]], "relaxed_in": "r²SCAN+U (U = 2.4 eV on Ni)", "starting_structure": "a calculated one from the Alexandria database"}, "values": {"mean_charges_e": {"Ba": 1.62, "Ni": 1.35, "Ru": 2.17, "O": -1.13}, "charges_of_unlike_sites_e": {"Ru1": 2.21, "Ru2": 2.13}, "mean_basin_volumes_Å3": {"Ba": 21.7, "Ni": 8.3, "Ru": 9.1, "O": 12.2}}, "ground_state": {"method": "r²SCAN+U", "program": "our DFT code", "energy_above_hull_meV_per_atom": 31, "magnetic_order": "ferromagnetic"}, "notes_on_the_results": {"notes": ["The remaining notes are on the crystal's structure and ground state.", "Another structure of this formula, one from Alexandria in space group Fm-3m, lies 9 meV per atom below the crystal.", "The Ru ions lie on a symmetry axis and, by a rough count from the net moment, may have their d level partly filled. Uniform strains that split it led to no clearly lower state, but no run started from a Jahn–Teller distortion that alternates from ion to ion. So r²SCAN+U could have missed a gap that needs such a distortion, or an order of the orbitals or charges.", "The crystal comes out as a metal with its U, which suits insulators: a U favours moments, and an order of charges or orbitals that would open a gap can be missed.", "The ground state leaves out spin–orbit coupling, which is strong on Ru, and can change or remove the moments, and with them the order and any gap."]}, "run_times": {"this_property": ["Our DFT code, r²SCAN+U single point with Bader charges (20 atoms, 512 k-points, spin-polarised): 63 s on 16 vCPUs (AMD EPYC)."]}}